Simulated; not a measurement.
{"formula": "MgAgSb", "space_group": "I-4c2", "property": "self-trapping of a carrier as a small polaron", "of": {"carrier": "electron"}, "method": {"name": "r²SCAN supercell at one k-point, searched from several distortions in PBEsol, with the carrier's self-interaction avoided by taking its energy from an orbital of the distorted, neutral cell and its forces from a run with a twentieth of it", "program": "VASP 6.6.1, with our DFT code for the permittivities", "known_error": "In 34 cases in oxides and halides, of which only three were free holes, it agreed with measurement on whether a carrier traps itself."}, "notes": ["A starting distortion around a single atom was calculated for Ag and Mg, and for no other element.", "Only a few of the crystal's bonds and sites were distorted, so a trap elsewhere isn't ruled out.", "The values leave out spin–orbit coupling."], "caution": "Some of these results are doubtful; see the notes after them.", "structure": {"cell": {"a": 9.221, "c": 12.653}, "sites": [["Mg", "16i", 0.0276, 0.2809, 0.1133], ["Ag", "4a", 0, 0, 0.25], ["Ag", "4b", 0, 0, 0], ["Ag", "8e", 0.2801, 0.2801, 0.25], ["Sb", "16i", 0.0267, 0.2661, 0.3832]], "relaxed_in": "r²SCAN", "starting_structure": "a measured one from the Crystallography Open Database"}, "values": {"trapping_energy_eV": 0.0}, "ground_state": {"method": "r²SCAN", "program": "our DFT code", "energy_above_hull_meV_per_atom": 23, "magnetic_order": "none"}, "notes_on_the_results": {"notes": ["The supercell has 96 atoms, and its images lie 13.0 Å apart. In that cell, at one mean-value k-point, away from Γ, VASP relaxed five starting distortions with PBEsol, in which none bound the electron, and then the likeliest of them with r²SCAN. In r²SCAN, at that k-point, the undistorted cell's lowest empty orbital is 40% on Ag, 37% on Sb and 24% on Mg, counting only what lies within spheres about the atoms, which would miss much of it if it is s-like.", "No self-trapped electron was found. From the likeliest starting structure it spread too far to count as localised in both functionals, even when the forces that it exerts on the atoms were artificially increased. So the trapping energy is given as 0. A large polaron, wider than the cell, isn't ruled out.", "Another form of this crystal is 3 meV per atom lower, so this one may be unstable to a distortion that this supercell can't hold.", "The remaining notes are on the crystal's structure and ground state.", "In r²SCAN, a gap as narrow as this crystal's is often half the real one, or less."]}, "run_times": {"this_property": ["Our DFT code, r²SCAN single point (24 atoms, 16 k-points): 24 s on 4 vCPUs (Intel Xeon).", "Our DFT code, r²SCAN DFPT Γ-point phonons, permittivity and Born charges with their ground state (24 atoms, 75 k-points, 8×8×8 k-mesh for the density and further k-points of its own for the field's response): 21 min on 16 vCPUs (Intel Xeon)."]}}